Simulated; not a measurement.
{"formula": "AuSn6Se3S2", "space_group": "C2/m", "property": "Bader charges", "method": {"name": "r²SCAN+rVV10, with Bader's analysis of the density", "program": "our DFT code", "known_error": "In our tests on over 100 crystals, our DFT code's and VASP's mean charges of an element differed by 0.01 e in the median, and by about 0.3 e at most, in perchlorates, where our DFT code's match a calculation with all the electrons."}, "notes": ["Sites are numbered by element in the order of the structure's list, and are given only where an element's atoms differ by 0.05 e or more.", "A Bader charge is not an oxidation state: in a salt it's usually smaller, and in an alloy it also counts how the atoms share the space.", "Our own script averages the atoms' charges, and gives any maximum of the density on a bond between two like atoms of a non-metal or metalloid to those atoms.", "Electrons between the atoms, as in an electride, count as an atom's unless the density has a maximum there.", "The values leave out spin–orbit coupling."], "structure": {"cell": {"a": 7.126, "b": 12.352, "c": 7.112, "beta": 108.93}, "sites": [["Au", "2a", 0, 0, 0], ["Sn", "4i", 0.244, 0, 0.7605], ["Sn", "8j", 0.2394, 0.1628, 0.2321], ["Se", "2d", 0, 0.5, 0.5], ["Se", "4h", 0, 0.1747, 0.5], ["S", "4g", 0, 0.3358, 0]], "relaxed_in": "r²SCAN+rVV10", "starting_structure": "a calculated one from the Alexandria database"}, "values": {"mean_charges_e": {"Au": -0.92, "Sn": 0.93, "Se": -0.86, "S": -1.04}, "charges_of_unlike_sites_e": {"Sn1": 0.89, "Sn2": 0.95}, "mean_basin_volumes_Å3": {"Au": 26.6, "Sn": 22.0, "Se": 28.7, "S": 25.6}}, "ground_state": {"method": "r²SCAN+rVV10", "program": "our DFT code", "energy_above_hull_meV_per_atom": 79, "magnetic_order": "none"}, "run_times": {"this_property": ["Our DFT code, r²SCAN+rVV10 single point with Bader charges (12 atoms, 288 k-points): 26 s on 16 vCPUs (Intel Xeon)."]}}